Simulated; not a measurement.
{"formula": "HfRhSi2", "space_group": "Pnma", "property": "orbital make-up of the electronic states", "method": {"name": "r²SCAN, with Löwdin's projections of the states", "program": "our DFT code", "known_error": "In our tests on 61 crystals, our DFT code and VASP agreed within 0.05 eV on a centre and 1 point on a share nine times in ten, but another choice of orbitals often changes a share by 10 to 60% of itself, and typically moves a centre by 0.1 eV, or by 0.3 for an early metal's d and 0.7 for a metal's p."}, "notes": ["Our DFT code projects the states on free atoms' orbitals, made orthogonal by Löwdin's method, and our own script averages over energy, so counts and shares are approximate.", "A shell's centre is the mean energy of the middle 80% of its filled states, over all its element's atoms, and its marks are the means around their 10% and 90% points. Its count includes its share of the bonds, so a formally empty shell has one too.", "Energies are from the Fermi level, and states are counted down to −12 eV, or −17 for Hf 5d and Si 3p. A shell may have gaps between its marks, so its centre is a mean and needn't be a level. Weight in a distant band can pull a mark far out, and the centre too.", "Densities of states are of both spins, and are converged to about 5%, except beside narrow peaks and in dips. Those at the Fermi level are averaged over about 0.1 eV, so beside a steep edge they take in its tail.", "The rest of the states lies in shells that aren't named, such as most elements' outer s, or in no orbital, as between the atoms. Most metals' empty p shells aren't projected on, so their neighbours' counts and shares take in part of that weight.", "These states are calculated without spin–orbit coupling, which would split Hf 5d."], "structure": {"cell": {"a": 6.286, "b": 4.039, "c": 9.447}, "sites": [["Hf", "4c", 0.2434, 0.25, 0.1865], ["Rh", "4c", 0.085, 0.25, 0.9009], ["Si", "4c", 0.2295, 0.25, 0.4768], ["Si", "4c", 0.4554, 0.25, 0.8421]], "relaxed_in": "r²SCAN", "starting_structure": "a calculated one from the Alexandria database"}, "values": {"filled_shells": {"Hf 5d": {"electrons_per_atom": 3.2, "centre_eV": -3.54, "lower_mark_eV": -8.5, "upper_mark_eV": -0.6}, "Rh 4d": {"electrons_per_atom": 8.4, "centre_eV": -4.17, "lower_mark_eV": -6.5, "upper_mark_eV": -2.1}, "Si 3p": {"electrons_per_atom": 2.8, "centre_eV": -5.01, "lower_mark_eV": -9.1, "upper_mark_eV": -1.9}}, "states_at_the_fermi_level_per_eV_per_atom": 0.41, "mean_states_per_eV_per_atom_in_ranges_from_the_fermi_level": {"−1.5 to 0 eV": 0.23, "−0.3 to 0 eV": 0.32, "0 to 0.3 eV": 0.49, "0 to 1.5 eV": 0.57}, "shares_at_the_fermi_level_percent": {"Hf 5d": 49, "Rh 4d": 21, "Si 3p": 19, "the rest": 12}, "states_at_the_fermi_level_per_eV_per_atom_of_its_element": {"Hf 5d": 0.81, "Rh 4d": 0.34, "Si 3p": 0.15}}, "ground_state": {"method": "r²SCAN", "program": "our DFT code", "energy_above_hull_meV_per_atom": 59, "magnetic_order": "none"}, "notes_on_the_results": {"notes": ["Within 1.5 eV of the Fermi level the density of states, per eV and atom and averaged over about 0.1 eV, is highest (0.75) at +0.80 eV. Within 1.5 eV of the Fermi level it is lowest (0.17) at −0.85 eV."]}, "run_times": {"this_property": ["Our DFT code, r²SCAN single point with density of states (16 atoms, 216 k-points, 1,232-point k-mesh for the density of states): 38 s on 16 vCPUs (AMD EPYC)."]}}